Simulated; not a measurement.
{"formula": "GaTe", "space_group": "Fm-3m", "property": "Bader charges", "method": {"name": "r²SCAN, with Bader's analysis of the density", "program": "our DFT code", "known_error": "In our tests on over 100 crystals, our DFT code's and VASP's mean charges of an element differed by 0.01 e in the median, and by about 0.3 e at most, in perchlorates, where our DFT code's match a calculation with all the electrons."}, "notes": ["A Bader charge is not an oxidation state: in a salt it's usually smaller, and in an alloy it also counts how the atoms share the space.", "Our own script averages the atoms' charges, and gives any maximum of the density on a bond between two like atoms of a non-metal or metalloid to those atoms.", "Electrons between the atoms, as in an electride, count as an atom's unless the density has a maximum there.", "The values leave out spin–orbit coupling."], "caution": "The crystal's structure or ground state is in some doubt; see the notes after the results.", "values": {"mean_charges_e": {"Ga": 0.52, "Te": -0.52}, "mean_basin_volumes_Å3": {"Ga": 17.7, "Te": 32.6}}, "structure": {"cell": {"a": 5.859}, "sites": [["Ga", "4a", 0, 0, 0], ["Te", "4b", 0.5, 0.5, 0.5]], "relaxed_in": "r²SCAN", "starting_structure": "a calculated one from the Materials Cloud three-dimensional crystals database, as copied in the data set Massive Atomic Diversity"}, "ground_state": {"method": "r²SCAN", "program": "our DFT code", "energy_above_hull_meV_per_atom": 229, "magnetic_order": "none"}, "notes_on_the_results": {"notes": ["The remaining notes are on the crystal's structure and ground state.", "The crystal lies 229 meV per atom above another structure of this formula, a measured one (COD 2107252) in space group C2/m."]}, "run_times": {"this_property": ["Our DFT code, r²SCAN single point with Bader charges (2 atoms, 16×16×16 k-mesh): 5 s on 4 vCPUs (AMD EPYC)."]}}